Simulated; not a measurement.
{"formula": "AuCl", "space_group": "I4_1/amd", "property": "point defect", "of": {"defect": "interstitial H"}, "method": {"name": "r²SCAN+rVV10 supercell at one k-point, searched from several starting structures in PBEsol, corrected for its size, and set against HSE06's band edges", "program": "VASP 6.6.1, with our DFT code for the band edges and the permittivity, and pydefect 0.10.1 for the correction", "known_error": "Hydrogen's levels were 0.07 eV from measured ones on average in eight semiconductors, and localised holes were up to 0.8 eV too deep; formation energies were 0.5 eV off for Schottky and Frenkel pairs, nearly all in halides, and a like calculation of neutral oxygen vacancies was 0.8 eV off."}, "notes": ["Charges from +1 to −1 were calculated, in a supercell of 48 atoms whose images lie 10.9 Å apart. There, at one mean-value k-point, away from Γ, VASP relaxed twelve defect structures with PBEsol, and then, with r²SCAN+rVV10, the best at each charge that the defect held. A relaxation stops, often at its first step in the second functional, once it is predicted to gain under 4 meV more in the first or 8 meV in the second, and that gain is counted. One that runs out of steps may have up to 50 meV left. The size correction (after Kumagai and Oba) uses a static permittivity of 5.6 to 5.7 by axis.", "H₂ is taken as no richer than at 1000 K and 1 bar, and all else is at 0 K. Steam and hydrogen's other gaseous compounds are counted only as solids at 0 K, so in a crystal that hydrogen reduces easily the true formation energy is higher.", "The remaining notes are on the crystal's structure and ground state.", "In our tests on compounds of Rh, Ir, Pd, Pt or Au with oxygen or a halogen, the gap in r²SCAN+rVV10 was typically 30 to 50% narrower than HSE06's, which may itself be too wide.", "With spin–orbit coupling a gap in r²SCAN+rVV10 is usually too narrow, so it needn't be nearer the real one than the gap without."], "caution": "Some of these results are doubtful; see the notes after them.", "structure": {"origin_choice": 2, "cell": {"a": 6.723, "c": 8.588}, "sites": [["Au", "8c", 0, 0, 0], ["Cl", "8e", 0, 0.25, 0.1844]], "relaxed_in": "r²SCAN+rVV10", "starting_structure": "a calculated one from the Materials Project"}, "values": {"host_band_gap_eV": 2.15, "stable_charges": [1, 0, -1], "transition_levels": [{"charges": "+1/0", "above_valence_band_eV": 0.85, "below_conduction_band_eV": 1.3}, {"charges": "0/-1", "above_valence_band_eV": 0.94, "below_conduction_band_eV": 1.21, "kind": "hole localised at the defect"}], "formation_energy_with_fermi_level_at_valence_band_top_eV": {"+1": 0.99, "0": 1.83, "-1": 2.78}, "formation_energy_with_fermi_level_in_mid_gap_eV": 1.7, "growth_for_these_energies": {"favours_the_defect": "most", "chemical_potentials_from_elements_at_0_K_eV": {"H": -0.71}, "in_equilibrium_with": ["H₂ gas at 1000 K and 1 bar"]}, "unpaired_electrons": {"+1": 0, "0": 1, "-1": 0}}, "ground_state": {"method": "r²SCAN+rVV10", "program": "our DFT code", "energy_above_hull_meV_per_atom": 9, "magnetic_order": "none"}, "notes_on_the_results": {"notes": ["Aligned by the mean electrostatic potential, HSE06's valence-band top lies 0.41 eV below r²SCAN+rVV10's, and its conduction-band bottom 0.01 eV below r²SCAN+rVV10's, whose gap is 1.75 eV with the supercell's settings. These values leave out spin–orbit coupling, which narrows the ground state's gap by 0.36 eV. Unless it is said below, a deep level stays put while those edges move, so its depth changes by that edge's shift.", "At the level (0/−1) the hole is localised on and around one Au (one with 1 Cl and 1 H neighbours). Its energy is taken from the orbital that it empties, in the distorted cell with that orbital filled, since r²SCAN would spread it out, and moves with the valence-band top from r²SCAN to HSE06. In our tests holes that spread this far over their neighbours came out 0.2 to 0.3 eV too deep in a cell of the usual size.", "At a charge of +1, it has 2 Au at 1.72 Å. At a charge of −1, it has 2 Au at 1.69 to 1.73 Å, and one Au atom has moved 1.3 Å off its site. At a charge of 0 the defect has the localised hole. 26% of its orbital is on one Au, with 23% on another Au and 17% in all on two Cl nearby. The first Au's bond to H, of 1.73 Å, shortens by 0.12 Å, and its bond to Cl, of 2.37 Å, lengthens by 0.06 Å. The angle between those two bonds closes from 171° to 162°.", "The following capture's numbers are only for information, and aren't settled, since the carrier is loosely trapped, and in GaN such a one's emission came out 0.8 eV too low. At a charge of 0 the defect can capture an electron from the conduction-band bottom, which frees 1.21 eV. The atoms then move, by 19.8 amu^½ Å in mass-weighted distance, and give 0.59 eV to phonons, so the emission peaks at 0.61 eV. Of that relaxation, 0.04 eV is the correction for the cell's size, mostly for the ions' polarisation beyond it. The motion and its forces are only those within the cell. By the forces that set off that motion, the phonons' mean energy is 29 meV, and so the Huang–Rhys factor is 21. That makes the band 0.31 eV wide at half its height in the cold, and 0.43 eV at 300 K. The two states' parabolas cross 0.16 eV up, which is the classical barrier to capture without light. Any error in HSE06's gap passes into these energies.", "The charge 0 is stable by only 0.05 eV, which is within this method's error, so it may not be stable at all. Only the nearest neighbours are listed, so longer bonds may be left out."]}, "run_times": {"this_property": ["Our DFT code, r²SCAN single point, 2 runs (8 atoms): 6 s (75 k-points) and 8 s (192 k-points) on 4 vCPUs (AMD EPYC).", "Our DFT code, r²SCAN single point with band energies, 2 runs (8 atoms, 75 k-points): 6 s (bands at 3 k-points) and 9 s (bands at 59 k-points) on 4 vCPUs (AMD EPYC).", "Our DFT code, HSE06 single point with band energies (8 atoms, 75 k-points, bands at 1 k-point): 33 s on 16 vCPUs (AMD EPYC).", "Our DFT code, r²SCAN single point with band energies (8 atoms, 5×5×5 k-mesh, bands at 4 k-points): 6 s on 4 vCPUs (AMD EPYC).", "Our DFT code, r²SCAN DFPT Γ-point phonons, permittivity and Born charges with their ground state (8 atoms, 72 k-points, 6×6×6 k-mesh for the density and further k-points of its own for the field's response): 42 s on 16 vCPUs (AMD EPYC).", "pydefect, finite-size charge corrections, 17 runs: 2 to 4 s each on 4 vCPUs (AMD EPYC), summing to 40 s.", "Its runs, timed or not, include those on the perfect crystal, and any on an element, but not those behind its hull of competing phases."]}}